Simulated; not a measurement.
{"formula": "Ca2ZrVO6", "space_group": "P2_1/c", "property": "infrared spectrum", "method": {"name": "r²SCAN+U (U = 1 eV on V), from the harmonic vibrations at Γ and the Born charges, with those charges from Berry phases, and with the electronic permittivity in HSE06", "program": "dft", "known_error": "In our tests of r²SCAN on 200 measured infrared and Raman lines of 41 crystals, half of the frequencies were within 1.6% and nine in ten within 7%, soft ones worst, but no intensity was compared with a measurement; none of those tests was on a magnet."}, "notes": ["In our tests HSE06's electronic permittivity was 5% below the measured one in MnO, and 7 to 25% below PBEsol+U's in four oxides.", "By symmetry, the optical modes are 12Ag + 12Bg, seen in Raman spectra alone; and 17Au + 16Bu, seen in infrared spectra alone.", "Only a few kinds of bond are examined in naming a mode's motion, so it may also stretch others.", "The lines are at their harmonic, transverse frequencies. Stability away from Γ wasn't calculated. Intensities are areas, averaged over directions and for a mole of the formula as it's written. A relative one has the largest as 100, and is null where symmetry forbids the line. Brackets give the direction of the field that is absorbed. Only the main shares of the kinetic energy are given.", "The remaining notes are on the crystal's structure and ground state.", "r²SCAN+U can choose the wrong magnetic order, or give one to a crystal that really has none.", "A U can give moments to a compound with one d electron that really has none, as it does the metal SrVO₃, and VO₂, whose ions really pair."], "values": {"infrared_active_lines": 33, "strongest_line_cm-1": 249, "its_intensity_km_per_mol": 1849, "total_intensity_km_per_mol": 15491, "highest_polar_longitudinal_frequency_cm-1": 787, "lines": [{"frequency_cm-1": 96, "symmetry": "Au (∥ b)", "relative_intensity": 39, "raman_active": false, "kinetic_energy": "Zr 60%, O 17%"}, {"frequency_cm-1": 102, "symmetry": "Bu (⊥ b)", "relative_intensity": 62, "raman_active": false, "kinetic_energy": "O 29%, V 29%, Ca 22%"}, {"frequency_cm-1": 126, "symmetry": "Bu (⊥ b)", "relative_intensity": 6, "raman_active": false, "kinetic_energy": "Zr 52%, O 20%, Ca 19%"}, {"frequency_cm-1": 133, "symmetry": "Au (∥ b)", "relative_intensity": 38, "raman_active": false, "kinetic_energy": "O 47%, V 21%, Ca 18%"}, {"frequency_cm-1": 144, "symmetry": "Ag", "relative_intensity": null, "raman_active": true, "kinetic_energy": "O 74%, Ca 26%"}, {"frequency_cm-1": 149, "symmetry": "Au (∥ b)", "relative_intensity": 4, "raman_active": false, "kinetic_energy": "Ca 51%, V 32%"}, {"frequency_cm-1": 158, "symmetry": "Bu (⊥ b)", "relative_intensity": 19, "raman_active": false, "kinetic_energy": "Ca 49%, O 37%"}, {"frequency_cm-1": 163, "symmetry": "Au (∥ b)", "relative_intensity": 0, "raman_active": false, "kinetic_energy": "Ca 56%, Zr 20%, V 16%"}, {"frequency_cm-1": 172, "symmetry": "Ag", "relative_intensity": null, "raman_active": true, "kinetic_energy": "Ca 88%"}, {"frequency_cm-1": 179, "symmetry": "Bg", "relative_intensity": null, "raman_active": true, "kinetic_energy": "Ca 77%, O 23%"}, {"frequency_cm-1": 188, "symmetry": "Ag", "relative_intensity": null, "raman_active": true, "kinetic_energy": "Ca 87%"}, {"frequency_cm-1": 190, "symmetry": "Bg", "relative_intensity": null, "raman_active": true, "kinetic_energy": "O 76%, Ca 24%"}, {"frequency_cm-1": 194, "symmetry": "Au (∥ b)", "relative_intensity": 53, "raman_active": false, "kinetic_energy": "Zr 45%, O 32%, Ca 19%"}, {"frequency_cm-1": 200, "symmetry": "Bu (⊥ b)", "relative_intensity": 24, "raman_active": false, "kinetic_energy": "Ca 52%, O 37%"}, {"frequency_cm-1": 207, "symmetry": "Bg", "relative_intensity": null, "raman_active": true, "kinetic_energy": "O 87%"}, {"frequency_cm-1": 215, "symmetry": "Bu (⊥ b)", "relative_intensity": 69, "raman_active": false, "kinetic_energy": "Ca 31%, Zr 30%, O 29%"}, {"frequency_cm-1": 219, "symmetry": "Au (∥ b)", "relative_intensity": 8, "raman_active": false, "kinetic_energy": "Ca 52%, O 32%"}, {"frequency_cm-1": 227, "symmetry": "Bg", "relative_intensity": null, "raman_active": true, "kinetic_energy": "Ca 86%"}, {"frequency_cm-1": 232, "symmetry": "Bg", "relative_intensity": null, "raman_active": true, "kinetic_energy": "Ca 77%, O 23%"}, {"frequency_cm-1": 234, "symmetry": "Au (∥ b)", "relative_intensity": 0, "raman_active": false, "kinetic_energy": "O 42%, Ca 25%, Zr 19%"}, {"frequency_cm-1": 249, "symmetry": "Bu (⊥ b)", "relative_intensity": 100, "raman_active": false, "kinetic_energy": "Zr 45%, O 36%"}, {"frequency_cm-1": 252, "symmetry": "Ag", "relative_intensity": null, "raman_active": true, "kinetic_energy": "Ca 78%, O 22%"}, {"frequency_cm-1": 266, "symmetry": "Au (∥ b)", "relative_intensity": 52, "raman_active": false, "kinetic_energy": "O 68%, Zr 18%"}, {"frequency_cm-1": 279, "symmetry": "Bu (⊥ b)", "relative_intensity": 17, "raman_active": false, "kinetic_energy": "O 59%, Ca 20%"}, {"frequency_cm-1": 280, "symmetry": "Au (∥ b)", "relative_intensity": 1, "raman_active": false, "kinetic_energy": "O 84%"}, {"frequency_cm-1": 283, "symmetry": "Ag", "relative_intensity": null, "raman_active": true, "kinetic_energy": "O 98%"}, {"frequency_cm-1": 288, "symmetry": "Bu (⊥ b)", "relative_intensity": 14, "raman_active": false, "kinetic_energy": "O 68%, Ca 16%"}, {"frequency_cm-1": 295, "symmetry": "Au (∥ b)", "relative_intensity": 19, "raman_active": false, "kinetic_energy": "O 68%, V 21%"}, {"frequency_cm-1": 307, "symmetry": "Ag", "relative_intensity": null, "raman_active": true, "kinetic_energy": "O 86%"}, {"frequency_cm-1": 327, "symmetry": "Bu (⊥ b)", "relative_intensity": 18, "raman_active": false, "kinetic_energy": "O 64%, Ca 16%"}, {"frequency_cm-1": 335, "symmetry": "Au (∥ b)", "relative_intensity": 8, "raman_active": false, "kinetic_energy": "O 52%, Ca 24%"}, {"frequency_cm-1": 337, "symmetry": "Bg", "relative_intensity": null, "raman_active": true, "kinetic_energy": "O 87%"}, {"frequency_cm-1": 348, "symmetry": "Ag", "relative_intensity": null, "raman_active": true, "kinetic_energy": "O 95%"}, {"frequency_cm-1": 351, "symmetry": "Bg", "relative_intensity": null, "raman_active": true, "kinetic_energy": "O 94%"}, {"frequency_cm-1": 361, "symmetry": "Bu (⊥ b)", "relative_intensity": 33, "raman_active": false, "kinetic_energy": "O 57%, V 29%"}, {"frequency_cm-1": 376, "symmetry": "Bu (⊥ b)", "relative_intensity": 39, "raman_active": false, "kinetic_energy": "V 47%, O 34%, Zr 18%", "motion": "stretches V–O"}, {"frequency_cm-1": 378, "symmetry": "Au (∥ b)", "relative_intensity": 25, "raman_active": false, "kinetic_energy": "V 61%, Zr 22%"}, {"frequency_cm-1": 385, "symmetry": "Bu (⊥ b)", "relative_intensity": 26, "raman_active": false, "kinetic_energy": "V 41%, O 37%, Zr 20%"}, {"frequency_cm-1": 427, "symmetry": "Bg", "relative_intensity": null, "raman_active": true, "kinetic_energy": "O 99%"}, {"frequency_cm-1": 431, "symmetry": "Ag", "relative_intensity": null, "raman_active": true, "kinetic_energy": "O 100%"}, {"frequency_cm-1": 439, "symmetry": "Ag", "relative_intensity": null, "raman_active": true, "kinetic_energy": "O 100%"}, {"frequency_cm-1": 444, "symmetry": "Au (∥ b)", "relative_intensity": 5, "raman_active": false, "kinetic_energy": "O 55%, V 29%"}, {"frequency_cm-1": 456, "symmetry": "Bu (⊥ b)", "relative_intensity": 4, "raman_active": false, "kinetic_energy": "O 40%, V 37%"}, {"frequency_cm-1": 465, "symmetry": "Bg", "relative_intensity": null, "raman_active": true, "kinetic_energy": "O 99%"}, {"frequency_cm-1": 469, "symmetry": "Au (∥ b)", "relative_intensity": 0, "raman_active": false, "kinetic_energy": "O 88%", "motion": "stretches V–O"}, {"frequency_cm-1": 481, "symmetry": "Bu (⊥ b)", "relative_intensity": 1, "raman_active": false, "kinetic_energy": "O 98%", "motion": "stretches V–O"}, {"frequency_cm-1": 497, "symmetry": "Au (∥ b)", "relative_intensity": 15, "raman_active": false, "kinetic_energy": "O 94%", "motion": "stretches V–O"}, {"frequency_cm-1": 518, "symmetry": "Bu (⊥ b)", "relative_intensity": 54, "raman_active": false, "kinetic_energy": "O 97%"}, {"frequency_cm-1": 520, "symmetry": "Au (∥ b)", "relative_intensity": 13, "raman_active": false, "kinetic_energy": "O 87%"}, {"frequency_cm-1": 521, "symmetry": "Ag", "relative_intensity": null, "raman_active": true, "kinetic_energy": "O 100%", "motion": "stretches V–O"}, {"frequency_cm-1": 527, "symmetry": "Bg", "relative_intensity": null, "raman_active": true, "kinetic_energy": "O 100%", "motion": "stretches V–O"}, {"frequency_cm-1": 533, "symmetry": "Au (∥ b)", "relative_intensity": 29, "raman_active": false, "kinetic_energy": "O 71%, V 18%"}, {"frequency_cm-1": 533, "symmetry": "Bu (⊥ b)", "relative_intensity": 43, "raman_active": false, "kinetic_energy": "O 98%"}, {"frequency_cm-1": 571, "symmetry": "Ag", "relative_intensity": null, "raman_active": true, "kinetic_energy": "O 100%", "motion": "stretches V–O"}, {"frequency_cm-1": 709, "symmetry": "Bg", "relative_intensity": null, "raman_active": true, "kinetic_energy": "O 98%", "motion": "stretches V–O"}, {"frequency_cm-1": 762, "symmetry": "Bg", "relative_intensity": null, "raman_active": true, "kinetic_energy": "O 100%", "motion": "stretches V–O"}, {"frequency_cm-1": 790, "symmetry": "Ag", "relative_intensity": null, "raman_active": true, "kinetic_energy": "O 100%", "motion": "stretches V–O"}]}, "structure": {"cell": {"a": 5.444, "b": 5.554, "c": 9.528, "beta": 124.72}, "sites": [["Ca", "4e", 0.2596, 0.0469, 0.7493], ["Zr", "2a", 0, 0, 0], ["V", "2d", 0.5, 0, 0.5], ["O", "4e", 0.1685, 0.0284, 0.2569], ["O", "4e", 0.2578, 0.6984, 0.0478], ["O", "4e", 0.3579, 0.2194, 0.0457]], "relaxed_in": "r²SCAN+U (U = 1 eV on V)", "starting_structure": "a calculated one from the Alexandria database"}, "ground_state": {"method": "r²SCAN+U", "program": "dft", "energy_above_hull_meV_per_atom": 26, "magnetic_order": "ferromagnetic"}, "notes_on_the_results": {"notes": ["The Born charges, as means over directions and each element's atoms, are 2.43 for Ca, 6.31 for Zr, 5.96 for V and −2.86 for O. A line's dipole needn't follow from the mean Born charges, since their principal values run from −5.26 to −1.68 for O."]}, "run_times": {"this_property": ["r²SCAN+U finite-difference Γ-point phonons with their ground state (20 atoms, 96 k-points, spin-polarised): 12 min on 16 vCPUs (AMD EPYC).", "r²SCAN+U single point with Berry-phase polarisation, 31 runs (20 atoms, 245 k-points, spin-polarised): 30 s to 2.1 min each on 16 vCPUs (AMD EPYC), summing to 43 min.", "HSE06 single point (20 atoms, 36 k-points, spin-polarised): 8.7 min on 16 vCPUs (AMD EPYC).", "HSE06 DFPT permittivity and Born charges with their ground state (20 atoms, 36 k-points, further k-points of its own for the field's response, spin-polarised): 6.8 min on 32 vCPUs (AMD EPYC).", "Together these used 21 vCPU-hours."]}}